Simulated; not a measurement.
{"formula": "ZnInGaO4", "space_group": "R3m", "property": "a dopant's or impurity's charge states, levels and formation energy", "of": {"defect": "Sn on In's site"}, "series": ["Guests on In's site in ZnInGaO4 (R3m)", "Sn on In's site in different crystals"], "results": {"r²SCAN": {"method": {"name": "r²SCAN supercell at one k-point, searched from several starting structures in PBEsol, corrected for its size, and set against HSE06's band edges, with the energies of the states that are stable or nearly so from a larger supercell of 175 atoms", "program": "VASP 6.6.1 for the supercells and the alignment of the band edges, and our DFT code for the host's permittivities, gap in HSE06 and competing phases, with our own scripts for the search, the relaxations and the size correction", "known_error": "As it's run here, 16 levels of single donors were 0.12 eV from measured ones on average, or 39% of their mean depth. It gave no value for 4 more, which may be the harder ones. The tests of the method as it's run here weren't blind: the calculation, and our rules for which values count, were refined after results on those cases had been seen, though nothing was fitted to them. With earlier builds and no larger supercell, a blind test missed our pass mark on 20 donors, whose depths were 0.15 eV from measured ones on average (75% of the mean depth). Formation energies were checked only for 8 interstitial 3d metals in Si, and were 0.43 eV (16%) from measured ones on average, and mostly too low.", "formation_energies": "They are VASP's, all lowered by 0.02 eV, which is our DFT code's difference from it on single points at a charge of +1, each with its own elements. That is because VASP's PAW files here are lighter."}, "values": {"host_band_gap_in_HSE06_eV": 3.03, "stable_charges": [1, 0], "further_charges_may_be_stable": true, "transition_levels": [{"charges": "+1/0", "rests_on": "a hydrogen-like model with r²SCAN's band mass", "above_valence_band_eV": 3.0, "below_conduction_band_eV": 0.03, "kind": "shallow donor"}], "formation_energy_with_fermi_level_at_valence_band_top_eV": {"+1": -2.84, "0": 0.16}, "formation_energy_with_fermi_level_in_mid_gap_eV": -1.32, "growth_for_these_energies": {"favours_the_defect": "most", "chemical_potentials_from_elements_at_0_K_eV": {"Sn": 0.0, "In": -0.42}, "in_equilibrium_with": ["the phases into which the crystal would decompose, in its place", "elemental Sn", "solid In₂O₃ from the Materials Project", "solid SnO₂ from the Materials Project"]}}, "bader_charges": {"method": "Bader's partition of r²SCAN's density in our DFT code, on VASP's structures and spins, in units of e. They are usually much smaller than formal charges.", "by_the_cell's_charge": {"+1": {"guest": 2.54, "atom_that_it_replaces": 1.96, "nearest_neighbours": [{"element": "O", "count": 6, "mean_charge": -1.3, "in_the_perfect_crystal": -1.31}]}}}, "second_code": {"method": "Our DFT code repeated the stable states in r²SCAN as single points on VASP's structures and spins, with its own PAW files and its own energies of the elements. It then searched each for a lower electronic state, with the spin free and the atoms held. The structures, the band edges, any change in a larger supercell and any hydrogen-like estimate are taken from the first calculation, so those aren't checked.", "formation_energy_from_the_elements_in_mid_gap": {"VASP_eV": -0.88, "dft_eV": -0.9, "difference_as_percent": -2.7}, "search_by_charge": {"+1": "It found no state more than 0.05 eV lower."}}}, "HSE06": {"method": {"name": "HSE06 supercell at one k-point, with the atoms relaxed from where r²SCAN left them after a search in PBEsol, and corrected for its size, with r²SCAN's changes of energy in a larger supercell of 175 atoms", "program": "Our DFT code, after the semilocal runs in VASP 6.6.1, with our own scripts for the search, the relaxations and the size correction", "known_error": "As it's run here, 19 levels of single donors were 0.10 eV from measured ones on average, or 32% of their mean depth. It gave no value for 1 more, which may be the harder ones. The tests of the method as it's run here weren't blind: the calculation, and our rules for which values count, were refined after results on those cases had been seen, though nothing was fitted to them. With an earlier build of VASP, no larger supercell and the atoms held, a blind test missed our pass mark on 20 donors, whose depths were 0.13 eV from measured ones on average (59% of the mean depth)."}, "values": {"host_band_gap_eV": 3.06, "stable_charges": [1, 0], "further_charges_may_be_stable": true, "transition_levels": [{"charges": "+1/0", "rests_on": "a hydrogen-like model with r²SCAN's band mass", "above_valence_band_eV": 3.03, "below_conduction_band_eV": 0.03, "kind": "shallow donor"}]}}, "DD-RSH-CAM": {"method": {"name": "DD-RSH-CAM supercell at one k-point, with the atoms relaxed from where r²SCAN left them after a search in PBEsol, and corrected for its size, with r²SCAN's changes of energy in a larger supercell of 175 atoms", "program": "Our DFT code, after the semilocal runs in VASP 6.6.1, with our own scripts for the search, the relaxations and the size correction", "known_error": "As it's run here, 20 levels of single donors were 0.15 eV from measured ones on average, or 50% of their mean depth, and mostly too deep. The tests of the method as it's run here weren't blind: the calculation, and our rules for which values count, were refined after results on those cases had been seen, though nothing was fitted to them. With an earlier build of VASP, no larger supercell and the atoms held, a blind test missed our pass mark on 17 donors, whose depths were 0.19 eV from measured ones on average (79% of the mean depth)."}, "values": {"host_band_gap_eV": 4.49, "stable_charges": [1, 0], "further_charges_may_be_stable": true, "transition_levels": [{"charges": "+1/0", "rests_on": "a hydrogen-like model with r²SCAN's band mass", "above_valence_band_eV": 4.46, "below_conduction_band_eV": 0.03, "kind": "shallow donor"}]}}}, "agreement": "The functionals r²SCAN, HSE06 and DD-RSH-CAM agree that this defect can turn positive (a donor level), and that it is stable at a charge of +1 and 0. A level counts here however deep it is, and needn't dope the crystal. Further charges may be stable in each. The one level that can be compared is (+1/0): r²SCAN, HSE06 and DD-RSH-CAM make it shallow by the same hydrogen-like model, and differ by under 1% of the gap. These results aren't independent: the hybrids start from r²SCAN's structures and spins, or from each other's, and try no other charge, and r²SCAN takes HSE06's band edges.", "formation_energy_from_the_elements_in_mid_gap": {"about": "The guest comes from its element at 0 K, and any atom that it replaces returns to its own, so no compound limits their chemical potentials. The Fermi level is in the middle of HSE06's gap, and each method has its own lowest charge there. The elements have r²SCAN's structures and magnetic orders in each method, but for weak moments and moves worth under 0.05 eV, and any change that r²SCAN found in a larger supercell is added in each. Unless it's noted otherwise, the r²SCAN and rev-vdW-DF2 values are VASP's, shifted by our DFT code's difference from it on single points in r²SCAN. The HSE06 value comes from the same code and supercells as its levels, with no dispersion forces. The rev-vdW-DF2 value comes from single points in VASP on r²SCAN's structures and spins, at each charge within 0.5 eV of the lowest in r²SCAN. HSE06's and rev-vdW-DF2's formation energies haven't been checked against measurements.", "r²SCAN": {"program": "VASP, shifted towards our DFT code", "charge": 1, "energy_eV": -0.9}, "HSE06": {"program": "our DFT code", "charge": 1, "energy_eV": -1.03, "by_charge_with_fermi_level_at_valence_band_top_eV": {"+1": -2.56}}, "rev-vdW-DF2": {"program": "VASP, shifted towards our DFT code", "charge": 1, "energy_eV": -1.09}, "agreement": {"on_the_sign": "they agree", "spread_eV": 0.19, "spread_as_percent_of_the_mean_size": 19}}, "explaining_quantities": {"about": "These are for the first supercell, and the charges that came out stable, except those whose energy is only an estimate. Each functional relaxes from the last one's structure, and stops once it's predicted to gain under 8 meV more (16 in r²SCAN, after its first step), so distances may be a few hundredths of an Å off its own minimum, or still the last one's. One k-point can split bonds that should be equal, by as much as 6% for a soft centre in a narrow gap, and so a splitting of that size doesn't show a real distortion. A guest's move off its site may be false too. Orbitals are Kohn–Sham ones at the supercell's one k-point, which misses the band edges, and count from that functional's own valence-band top with no correction for the cell's charge, so they aren't transition levels. The nearest atoms needn't all be bonded.", "host_band_edges_on_r²SCAN's_structure_with_the_mean_potentials_aligned": {"r²SCAN": {"valence_band_top_eV": 0.0, "conduction_band_bottom_eV": 1.76}, "HSE06": {"valence_band_top_eV": -0.96, "conduction_band_bottom_eV": 2.07}}, "host_static_permittivity_in_r²SCAN_principal_values": [9.4, 9.4, 13.0], "r²SCAN": {"moments_and_shares": "within VASP's atomic spheres", "nearest_atoms_of_the_replaced_atom_Å": {"O": [2.18, 2.19, 2.19, 2.19, 2.19, 2.19]}, "by_charge": {"+1": {"nearest_atoms_Å": {"O": [2.1, 2.1, 2.1, 2.1, 2.1, 2.1]}, "guest_off_its_site_Å": 0.01, "largest_move_of_a_host_atom_Å": 0.1, "the_cell's_moment_μB": 0, "highest_filled_orbital": {"eV": -0.13, "percent_on_the_guest": 0}, "lowest_empty_orbital": {"eV": 2.61, "percent_on_the_guest": 4}}}}, "HSE06": {"moments_and_shares": "Hirshfeld's and Voronoi's, in our DFT code", "nearest_atoms_of_the_replaced_atom_Å": {"O": [2.18, 2.18, 2.18, 2.18, 2.19, 2.19]}, "by_charge": {"+1": {"nearest_atoms_Å": {"O": [2.09, 2.09, 2.09, 2.09, 2.09, 2.1]}, "guest_off_its_site_Å": 0.0, "largest_move_of_a_host_atom_Å": 0.1, "the_cell's_moment_μB": 0, "highest_filled_orbital": {"eV": -0.16, "percent_on_the_guest": 0}, "lowest_empty_orbital": {"eV": 3.92, "percent_on_the_guest": 2}}}}, "DD-RSH-CAM": {"moments_and_shares": "Hirshfeld's and Voronoi's, in our DFT code", "nearest_atoms_of_the_replaced_atom_Å": {"O": [2.18, 2.18, 2.18, 2.18, 2.19, 2.19]}, "by_charge": {"+1": {"nearest_atoms_Å": {"O": [2.07, 2.07, 2.08, 2.08, 2.08, 2.09]}, "guest_off_its_site_Å": 0.01, "largest_move_of_a_host_atom_Å": 0.11, "the_cell's_moment_μB": 0, "highest_filled_orbital": {"eV": -0.14, "percent_on_the_guest": 0}, "lowest_empty_orbital": {"eV": 5.4, "percent_on_the_guest": 2}}}}}, "structure": {"host": {"relaxed_in": "r²SCAN", "relaxed_by": "our DFT code", "cell": {"a": 3.311, "c": 25.765}, "sites": [["Zn", "3a", 0, 0, 0], ["In", "3a", 0, 0, 0.2157], ["Ga", "3a", 0, 0, 0.4317], ["O", "3a", 0, 0, 0.0977], ["O", "3a", 0, 0, 0.3553], ["O", "3a", 0, 0, 0.5074], ["O", "3a", 0, 0, 0.9235]], "starting_structure": "a calculated one from the Materials Project"}, "defect_in_r²SCAN": {"supercell_vectors_Å": [[-4.966, -8.601, 0.0], [4.966, -8.601, 0.0], [-1.655, -4.779, 8.588]], "the_16_nearest_atoms_from_the_guest_by_charge_Å": {"+1": [["O", 0.0, -1.82, 1.05], ["O", 1.57, 0.91, 1.05], ["O", 0.0, 1.82, -1.05], ["O", -1.57, -0.91, -1.05], ["O", -1.58, 0.91, 1.05], ["O", 1.58, -0.91, -1.05], ["O", 0.0, 0.0, -3.08], ["In", 1.66, 2.88, -0.01], ["In", -1.66, 2.88, -0.01], ["In", -1.66, -2.88, -0.01], ["In", -3.32, 0.0, -0.01], ["In", 3.32, 0.0, -0.01], ["In", 1.67, -2.88, -0.01], ["Zn", 1.65, 0.94, 3.04], ["Zn", 0.01, -1.91, 3.04], ["Ga", 0.0, 1.9, -3.05]]}}}, "notes": {"on all the methods": ["Charges from +1 to −1 were calculated, in a supercell of 63 atoms whose images lie 9.9 Å apart. There, at one mean-value k-point, away from Γ, VASP relaxed 16 defect structures with PBEsol, and then, with r²SCAN, the best at each charge that the defect held. A relaxation stops, often at its first step in the second functional, once it is predicted to gain under 4 meV more in the first or 8 meV in the second (16 after its first step), and that gain is counted. One that runs out of steps may have up to 50 meV left. The size correction (after Kumagai and Oba) uses a static permittivity of 9.4 to 13.0 by axis. Of the structures in PBEsol, 4 began from random distortions, at a charge of +1. Where PBEsol left other forms near the best there, the lowest few were relaxed in r²SCAN too. That stage found no clearly lower state that is counted.", "At a charge of −1 the extra electrons spread widely from each of the search's usual starting structures that settled in PBEsol, whose conduction band lies too low. So four distorted starting structures were relaxed again at a k-point where that band lies 1.12 eV higher. None gave a settled structure with those electrons localised in the gap. A DX centre isn't ruled out.", "Only the nearest neighbours are listed, so longer bonds may be left out.", "Every value leaves out spin–orbit coupling, which in r²SCAN narrows the host's gap by 0.02 eV (1%).", "The host was relaxed with its symmetry kept. On a coarser k-mesh that both codes took, VASP's gap with the supercell's PAW files differs from our DFT code's in HSE06 by −0.051 eV (−1.7%), and in DD-RSH-CAM by −0.065 eV (−1.5%). The conduction-band bottom is set by our DFT code's gap, so depths below it from VASP's cells would change by as much against VASP's own.", "DD-RSH-CAM's share of exact exchange comes from the electronic permittivity in r²SCAN, and wasn't made self-consistent. Fitted to the screening in the random-phase approximation on r²SCAN's bands, its inverse range is 1.45 Å⁻¹.", "The search can still miss a lower structure. In 91 settled defects of a random sample, twelve further random starting structures at each charge that they held lowered the least energy at some Fermi level by over 0.1 eV in 11, in r²SCAN's first supercell. The median of those falls was 0.4 eV (17% of the gap), and the largest 1.9 eV. Counting unstable charges too, 27 of 424 states fell by over 0.1 eV. This record's values include no such further random structures.", "To scale any error here, 0.1 eV is 3.3% of this crystal's gap in HSE06. The tests and other runs of ours that the methods' notes cite mostly used earlier builds of the programs."], "on r²SCAN": ["Aligned by the mean electrostatic potential, HSE06's valence-band top lies 0.96 eV below r²SCAN's, and its conduction-band bottom 0.32 eV above r²SCAN's, whose gap is 1.76 eV with the supercell's settings. Unless it is said below, a deep level stays put while those edges move, so its depth changes by that edge's shift.", "With r²SCAN, VASP also relaxed the states that are stable or nearly so in a larger supercell, of 175 atoms whose images lie 12.8 Å apart, and corrected them likewise. That changed their energies by 0.00 eV at +1. The results include those changes, while the structures are the first cell's. Any other charge takes the change of the nearest one that was repeated. Counting from the valence-band top, the first cell alone gave (+1/0) shallow, about 0.029 eV from the conduction-band bottom by a hydrogen-like model.", "The level (+1/0) is shallow: no deeper state of its electron was found by a search that began in PBEsol, and a hydrogen-like model with a calculated band mass of 0.23 free-electron masses binds it by roughly 0.029 eV.", "At a charge of +1, it has 6 O at 2.10 Å, where In had 6 O at 2.19 Å.", "These energies put the crystal 22 meV per atom above its competing phases of other formulas, which is within the functional's error, so it is taken as level with them, which narrows the chemical potentials' range or fixes them.", "O₂ is taken as no richer than at 1000 K and 1 bar, and all else is at 0 K. With the Fermi level less than 2.84 eV above the valence-band top its energy is below zero, so it would form until it had pushed the Fermi level back.", "HSE06 often makes so wide a gap too narrow, by a few tenths of an eV or, in the widest, by over 2 eV, so levels may lie further from one edge or both than is given, and one just inside the true gap may be missed. The edges' error also passes into the formation energies of charged states, and of those with a shallow or localised carrier.", "The chemical potentials rest on energies at 0 K in r²SCAN, by our DFT code, of the elements, the host and any competing phases, each relaxed within its symmetry and searched for lower magnetic states in small cells. Those phases were picked from lists of known and predicted crystals by earlier calculations and learned potentials' estimates, so one may have been missed. Unmeasured cells that seem to be only the host with a little of the guest weren't counted."], "on HSE06": ["Our DFT code then relaxed the perfect cell and two of the defect's structures in HSE06, on the same lattice. The perfect cell's atoms moved by up to 0.01 Å, which gained 0.02 eV, and the defect's structures were given the same moves beforehand. The valence-band top and the gap of 3.06 eV are HSE06's by our DFT code for the crystal's own cell, whose atoms were relaxed likewise, but on a k-mesh and with its symmetry kept. That widened the gap by 0.03 eV.", "At each structure's end our DFT code searched for a lower electronic state, with the net spin free. The atoms were held in that search, so it can miss a state that is lower only once they have moved. For the states that count it found none more than 0.03 eV lower.", "With r²SCAN, VASP also relaxed the states that are stable or nearly so in a larger supercell, of 175 atoms whose images lie 12.8 Å apart, and corrected them likewise. That changed their energies by 0.00 eV at +1. HSE06 wasn't run in that cell, and its energies at those charges are given the same changes. Any other charge takes the change of the nearest one that was repeated.", "As the Fermi level rises through the gap, the defect's charge goes from +1 to 0. (+1/0) is shallow: no deeper state of its electron was found, and a hydrogen-like model with a calculated band mass of 0.23 free-electron masses binds it by roughly 0.029 eV. No negative state was found to be stable in the gap.", "Counting from the valence-band top, the study from r²SCAN's energies, in HSE06's gap of 3.03 eV on r²SCAN's structure, has (+1/0) shallow, about 0.029 eV from the conduction-band bottom by a hydrogen-like model.", "At a charge of +1, it has 6 O at 2.09 Å, where In had 6 O at 2.18 Å.", "In HSE06 some of the charge is in a band at a charge of 0, so that state is left out.", "The defect's own relaxation in HSE06 gained 0.01 eV at +1.", "These further numbers aren't settled. A state at a charge of 0 isn't counted, since some of the charge is in a band. If it is counted, then by HSE06's own states, at +1 and 0, (+1/0) lies 0.55 eV inside the conduction band. The energy of so spread an electron depends on the cell. At its one k-point, the perfect crystal's lowest empty level lies 0.99 eV above the conduction-band bottom, and the electron gains up to 0.18 eV by exchange with itself.", "A shallow level's depth isn't the hybrid's own, since the model takes the mass and permittivity that the study in r²SCAN used. HSE06 often makes so wide a gap too narrow, by a few tenths of an eV or, in the widest, by over 2 eV, so levels may lie further from one edge or both than is given, and one just inside the true gap may be missed."], "on DD-RSH-CAM": ["Our DFT code then relaxed the perfect cell and two of the defect's structures in DD-RSH-CAM, on the same lattice. The perfect cell's atoms moved by up to 0.02 Å, which gained 0.06 eV, and the defect's structures were given the same moves beforehand. The valence-band top and the gap of 4.49 eV are DD-RSH-CAM's by our DFT code for the crystal's own cell, whose atoms were relaxed likewise, but on a k-mesh and with its symmetry kept. That widened the gap by 0.06 eV. DD-RSH-CAM's share of exact exchange falls from 100% at short range to 24% at long range, which is the inverse of the crystal's electronic permittivity, and is half way between at 0.3 Å.", "At each structure's end our DFT code searched for a lower electronic state, with the net spin free. The atoms were held in that search, so it can miss a state that is lower only once they have moved. For the states that count it found none more than 0.03 eV lower.", "With r²SCAN, VASP also relaxed the states that are stable or nearly so in a larger supercell, of 175 atoms whose images lie 12.8 Å apart, and corrected them likewise. That changed their energies by 0.00 eV at +1. DD-RSH-CAM wasn't run in that cell, and its energies at those charges are given the same changes. Any other charge takes the change of the nearest one that was repeated.", "As the Fermi level rises through the gap, the defect's charge goes from +1 to 0. (+1/0) is shallow: no deeper state of its electron was found, and a hydrogen-like model with a calculated band mass of 0.23 free-electron masses binds it by roughly 0.029 eV. No negative state was found to be stable in the gap.", "Counting from the valence-band top, the study from r²SCAN's energies, in HSE06's gap of 3.0 eV, has (+1/0) shallow, about 0.029 eV from the conduction-band bottom by a hydrogen-like model.", "At a charge of +1, it has 6 O at 2.08 Å, where In had 6 O at 2.18 Å.", "In DD-RSH-CAM some of the charge is in a band at a charge of 0, so that state is left out.", "The defect's own relaxation in DD-RSH-CAM gained 0.01 eV at +1.", "These further numbers aren't settled. A state at a charge of 0 isn't counted, since some of the charge is in a band. If it is counted, then by DD-RSH-CAM's own states, at +1 and 0, (+1/0) lies 0.26 eV inside the conduction band. The energy of so spread an electron depends on the cell. At its one k-point, the perfect crystal's lowest empty level lies 1.03 eV above the conduction-band bottom, and the electron gains up to 0.48 eV by exchange with itself.", "A shallow level's depth isn't the hybrid's own, since the model takes the mass and permittivity that the study in r²SCAN used. In our tests on oxides of Zn, Cd or main-group metals, DD-RSH-CAM's gap was usually wider than the measured one, in nine of them by 0.7 eV on average. So this gap may be too wide, and levels may lie nearer one edge or both than is given."]}, "run_times": ["HSE06 single point, with a search for lower states, in our DFT code (63 atoms): 171 s on 8 vCPUs (AMD EPYC).", "HSE06 relaxation, with a search for lower states, in our DFT code (63 atoms): 124 s on 8 vCPUs (AMD EPYC).", "HSE06 band edges of the host in our DFT code (7 atoms): 11 s on 16 vCPUs (AMD EPYC).", "HSE06 relaxation of the host's own cell in our DFT code (7 atoms): 36 s on 8 vCPUs (AMD EPYC).", "HSE06 band edges of the host in our DFT code (7 atoms): 19 s on 8 vCPUs (AMD EPYC).", "HSE06 relaxation, with a search for lower states, in our DFT code, 2 runs (63 atoms): 14 to 18 s each on one H200.", "DD-RSH-CAM single point, with a search for lower states, in our DFT code (63 atoms): 296 s on 8 vCPUs (AMD EPYC).", "DD-RSH-CAM relaxation, with a search for lower states, in our DFT code (63 atoms): 214 s on 8 vCPUs (AMD EPYC).", "DD-RSH-CAM band edges of the host in our DFT code (7 atoms): 19 s on 16 vCPUs (AMD EPYC).", "DD-RSH-CAM relaxation of the host's own cell in our DFT code (7 atoms): 60 s on 8 vCPUs (AMD EPYC).", "DD-RSH-CAM band edges of the host in our DFT code (7 atoms): 63 s on 8 vCPUs (Intel Xeon).", "DD-RSH-CAM relaxation, with a search for lower states, in our DFT code, 2 runs (63 atoms): 21 to 25 s each on one H200.", "HSE06 single point of a reference in our DFT code, 2 runs (1 to 2 atoms): 22 to 26 s each on 8 vCPUs (AMD EPYC).", "r²SCAN single point, with a search for lower states, in our DFT code, 2 runs (63 atoms): 29 to 30 s each on 8 vCPUs (AMD EPYC).", "r²SCAN single point of a reference in our DFT code, 2 runs (1 to 2 atoms): 3 to 4 s each on 8 vCPUs (AMD EPYC)."]}